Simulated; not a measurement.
{"subject": "Diffusion of Sn along the coincidence interface of Cu(111) with W(110)", "series": ["Solutes and the host's own atoms diffusing along the coincidence interface of Cu(111) with W(110), in which the moving element changes", "Diffusion of Sn along interfaces of Cu (fcc), in which the liner or cap changes"], "method": "Plane-wave PAW r²SCAN, at a cutoff of 450 eV, with no spin–orbit coupling, zero-point energy, tunnelling or entropy. The periodic cell has 184 sites and one defect, 8.8 Å from its images. Its size is fixed, as are the atoms at its second interface, 12.6 Å away through the Cu and 9.0 Å on the other side. The perfect crystal's cell has 108 sites, and meshes that are about as dense. A learned potential proposed the defect's forms and the hops between them, some of several atoms at once, from 4.5 Å into the Cu, where heights are negative, to 1.0 Å beyond the interface. The guest wasn't tried on the sites of the W or inside that, where it may lie lower. An optimiser of ours then relaxed on r²SCAN's forces the forms that might be lowest, and the forms and saddles of the lowest routes, aiming at 0.03 eV/Å, on 3 k-points and with a Gaussian smearing of 0.25 eV. Those runs had no spin. It passed by those of the host's hops that the potential, corrected by the case's DFT results, put about 0.3 eV or more under their route's top. Hops in which atoms pass from site to site in a ring round the cell were left out. Each relaxed hop was traced from end to end, in steps that move no atom by more than about 1 Å, so a short one may have no points but its ends and its top. No frequencies were calculated. Each energy is a single point on 24 k-points, with a search for lower electronic states, extrapolated from a smearing of 0.15 eV. There the program solves a few k-points and interpolates to the rest, and the search's trials take a coarser mesh. The other methods are such single points on r²SCAN's deciding structures, on 24 k-points, scaled to their own volume of Cu: PBEsol (360 eV, lengths × 0.9964) and RPBE (360 eV, lengths × 1.0269). Lengths, charges and moments are r²SCAN's. A route is a chain of hops that carries Sn on without end, at least partly along the named direction, and its migration barrier is its highest point over that defect's lowest form. A guest and its vacancy or extra atom travel together, within about half the cell's width, so routes on which they part are left out. Each activation energy counts from the lowest state in its own cell, so where the interface binds the mover it can have a higher one than the crystal and still carry more. An activation energy adds the cost of forming that defect from the lowest state of Sn in the same cell, with the host's atoms taken from or given to the perfect crystal.", "known_errors": "In random cases without a gap, a second search, twice as hard and on another potential, changed the easiest direction's value by 0.03 eV on average (2% of the mean value), and by over 0.1 eV in 4 of 32, and the other direction's by 0.02 eV on average (1% of the mean value), and by over 0.1 eV in 3 of 32. In tests, mostly of metals' grain boundaries, a new search in a cell of about twice the area changed the easiest direction's value by 0.15 eV on average (8% of the mean value), and by over 0.1 eV in 7 of 12, and the other direction's by 0.13 eV on average (6% of the mean value), and by over 0.1 eV in 3 of 11. One ordered boundary or interface at 0 K isn't a real one, which is more disordered and has many routes.", "lab_check": "This sort missed its lab check, of activation energies along wires' interfaces. Differences between liners or caps were off by 0.39 eV, or 128% of their measured size. Real liners and caps are often amorphous, and ours are crystals.", "clean_interface": {"method": "r²SCAN", "surface_cells_of_wire_and_partner": [10, 8], "angle_between_their_shortest_lattice_vectors_deg": 5.3, "wire_strain_percent": 0, "partner_principal_strains_percent": [-0.3, -2.3], "wire_thickness_A": 12.6, "partner_thickness_A": 9.0, "wire_atoms_in_a_full_layer": 20, "wire_atoms_added_at_the_interface": 0, "wires_outer_layers": [{"atoms": 20, "spacing_from_the_partners_first_layer_A": 2.25}], "pairs_across_the_interface": {"Cu-W": {"shortest_A": 2.62, "within_3.53_A": {"pairs_per_nm2": 57.8, "mean_A": 2.87}}}, "work_of_separation_J_m2": 3.78, "work_of_parting_one_layer_within_the_wire_J_m2": 3.18, "found_by": "learned potentials' searches over translations and the number of the wire's atoms, with the lowest forms relaxed in r²SCAN. The orientation and termination were chosen, and the interface was kept sharp."}, "in_the_perfect_crystal": [{"defect": "Sn on a site", "searched": {"PET-MAD": {"starts": 5, "forms": 1}, "r²SCAN": {"forms": 1}}, "forms": [{"form": "A", "Sn": {"neighbours_A": {"Cu": [2.61, 2.61, 2.61, 2.61, 2.61, 2.62, 2.62, 2.62, 2.62, 2.62, 2.62, 2.62]}, "next_atom_beyond_those_A": 3.59, "Voronoi_volume_A3": 12.7, "from_the_nearest_Cu_site_A": 0.0, "Bader_charge_e": 0.35}, "over_the_lowest_form_eV": {"r²SCAN": 0.0}}], "lowest_form_over_the_lowest_state_of_Sn_here_eV": {"r²SCAN": 0.0, "PBEsol": 0.0, "RPBE": 0.0}}, {"defect": "Sn in place of Cu, with one Cu vacancy", "searched": {"PET-MAD": {"starts": 20, "forms": 6, "paths": 10}, "r²SCAN": {"forms": 2, "paths": 2, "further_tops_looked_at": 1}}, "forms": [{"form": "A", "Sn": {"neighbours_A": {"Cu": [2.56, 2.56, 2.56, 2.56, 2.61, 2.61, 2.68, 2.68, 2.68, 2.68, 2.74]}, "next_atom_beyond_those_A": 3.41, "Voronoi_volume_A3": 14.0, "from_the_nearest_Cu_site_A": 0.2, "Bader_charge_e": 0.36}, "emptiest_Cu_site_before_it_was_emptied": {"neighbours_A": {"Cu": [2.53, 2.53, 2.53, 2.53, 2.53, 2.53, 2.53, 2.53, 2.53, 2.53, 2.53, 2.53]}, "next_atom_beyond_those_A": 3.58, "Voronoi_volume_A3": 11.4}, "nearest_atom_to_that_site_now_A": 2.33, "Sn_to_that_A": 2.33, "over_the_lowest_form_eV": {"r²SCAN": 0.0}}, {"form": "B", "Sn": {"neighbours_A": {"Cu": [2.61, 2.61, 2.61, 2.61, 2.61, 2.62, 2.62, 2.62, 2.62, 2.63, 2.63, 2.63]}, "next_atom_beyond_those_A": 3.57, "Voronoi_volume_A3": 12.7, "from_the_nearest_Cu_site_A": 0.02, "Bader_charge_e": 0.35}, "emptiest_Cu_site_before_it_was_emptied": {"neighbours_A": {"Cu": [2.53, 2.53, 2.53, 2.53, 2.53, 2.53, 2.53, 2.53, 2.53, 2.53, 2.53, 2.53]}, "next_atom_beyond_those_A": 3.58, "Voronoi_volume_A3": 11.4}, "nearest_atom_to_that_site_now_A": 2.43, "Sn_to_that_A": 4.36, "over_the_lowest_form_eV": {"r²SCAN": 0.33}}], "lowest_form_over_the_lowest_state_of_Sn_here_eV": {"r²SCAN": 0.82, "PBEsol": 0.91, "RPBE": 0.72}, "main_hops": [{"hop": 1, "between_forms": ["A", "A"], "atoms_that_move_A": [["Sn", 2.13]], "Sn_at_the_top": {"neighbours_A": {"Cu": [2.45, 2.45, 2.45, 2.45, 2.79, 2.79, 2.79, 2.79]}, "next_atom_beyond_those_A": 3.32, "Voronoi_volume_A3": 15.6, "Bader_charge_e": 0.43}, "top_over_its_two_ends_eV": {"r²SCAN": [0.51, 0.51]}, "top_over_the_lowest_form_eV": {"r²SCAN": 0.51}}, {"hop": 2, "between_forms": ["A", "B"], "atoms_that_move_A": [["Cu", 2.42]], "Cu_at_the_top": {"neighbours_A": {"Cu": [2.33, 2.34, 2.35, 2.35]}, "next_atom_beyond_those_A": 2.73, "Voronoi_volume_A3": 14.5, "Bader_charge_e": 0.07}, "top_over_its_two_ends_eV": {"r²SCAN": [0.86, 0.52]}, "top_over_the_lowest_form_eV": {"r²SCAN": 0.86}}], "lowest_route_in_any_direction": {"hops_in_a_repeat": 7, "repeat_A": 2.53, "highest_hop": 2, "migration_barrier_eV": {"r²SCAN": 0.86, "PBEsol": 0.86, "RPBE": 0.73}}}, {"defect": "Sn as an interstitial, or on a site beside an interstitial Cu atom", "not_calculated": "The learned potential put this defect's forms, and any routes that it found, over 1 eV above another's."}], "at_the_interface": [{"defect": "Sn on a site", "searched": {"PET-MAD": {"starts": 26, "forms": 10}, "r²SCAN": {"forms": 5}}, "forms": [{"form": "A", "Sn": {"height_A": -1.12, "neighbours_A": {"Cu": [2.56, 2.57, 2.57, 2.6, 2.64, 2.66, 2.67, 2.71, 2.73], "W": [2.78, 2.86, 2.94]}, "next_atom_beyond_those_A": 3.33, "Voronoi_volume_A3": 13.7, "from_the_nearest_Cu_site_A": 0.11, "Bader_charge_e": 0.2}, "over_the_lowest_form_eV": {"r²SCAN": 0.0}}, {"form": "B", "Sn": {"height_A": -3.12, "neighbours_A": {"Cu": [2.59, 2.59, 2.6, 2.62, 2.62, 2.62, 2.63, 2.63, 2.64, 2.64, 2.67, 2.75]}, "next_atom_beyond_those_A": 3.4, "Voronoi_volume_A3": 12.9, "from_the_nearest_Cu_site_A": 0.05, "Bader_charge_e": 0.33}, "over_the_lowest_form_eV": {"r²SCAN": 0.03}}, {"form": "C", "Sn": {"height_A": -1.17, "neighbours_A": {"Cu": [2.55, 2.56, 2.6, 2.64, 2.66, 2.66, 2.68, 2.68, 2.69], "W": [2.78, 2.88, 2.97]}, "next_atom_beyond_those_A": 3.46, "Voronoi_volume_A3": 13.8, "from_the_nearest_Cu_site_A": 0.11, "Bader_charge_e": 0.21}, "over_the_lowest_form_eV": {"r²SCAN": 0.04}}], "lowest_form_over_the_lowest_state_of_Sn_here_eV": {"r²SCAN": 0.0, "PBEsol": 0.0, "RPBE": 0.0}}, {"defect": "Sn in place of Cu, with one Cu vacancy", "searched": {"PET-MAD": {"starts": 292, "forms": 208, "paths": 483}, "r²SCAN": {"forms": 40, "paths": 32, "further_tops_looked_at": 15}}, "forms": [{"form": "A", "Sn": {"height_A": -1.12, "neighbours_A": {"Cu": [2.49, 2.54, 2.55, 2.62, 2.91, 2.94, 2.95, 3.05, 3.11], "W": [2.76, 2.88, 2.92]}, "next_atom_beyond_those_A": 3.34, "Voronoi_volume_A3": 15.9, "from_the_nearest_Cu_site_A": 0.64, "Bader_charge_e": 0.18}, "emptiest_Cu_site_before_it_was_emptied": {"height_A": -1.17, "neighbours_A": {"Cu": [2.38, 2.38, 2.49, 2.52, 2.53, 2.53, 2.54, 2.67, 2.67], "W": [2.65, 2.65]}, "next_atom_beyond_those_A": 3.47, "Voronoi_volume_A3": 12.1}, "nearest_atom_to_that_site_now_A": 1.74, "Sn_to_that_A": 1.74, "over_the_lowest_form_eV": {"r²SCAN": 0.0}}, {"form": "B", "Sn": {"height_A": -1.15, "neighbours_A": {"Cu": [2.49, 2.51, 2.56, 2.68, 2.95, 2.95, 2.95, 2.96, 3.07], "W": [2.77, 2.9, 2.91]}, "next_atom_beyond_those_A": 3.41, "Voronoi_volume_A3": 15.9, "from_the_nearest_Cu_site_A": 0.63, "Bader_charge_e": 0.19}, "emptiest_Cu_site_before_it_was_emptied": {"height_A": -1.17, "neighbours_A": {"Cu": [2.38, 2.38, 2.49, 2.52, 2.53, 2.53, 2.54, 2.67, 2.67], "W": [2.65, 2.65]}, "next_atom_beyond_those_A": 3.47, "Voronoi_volume_A3": 12.1}, "nearest_atom_to_that_site_now_A": 1.75, "Sn_to_that_A": 1.75, "over_the_lowest_form_eV": {"r²SCAN": 0.03}}, {"form": "C", "Sn": {"height_A": -1.11, "neighbours_A": {"Cu": [2.51, 2.54, 2.56, 2.6, 2.86, 2.92, 2.95, 3.01, 3.03], "W": [2.79, 2.85, 2.9]}, "next_atom_beyond_those_A": 3.37, "Voronoi_volume_A3": 15.7, "from_the_nearest_Cu_site_A": 0.42, "Bader_charge_e": 0.18}, "emptiest_Cu_site_before_it_was_emptied": {"height_A": -1.11, "neighbours_A": {"Cu": [2.38, 2.44, 2.49, 2.52, 2.52, 2.57, 2.62, 2.63, 2.67], "W": [2.63, 2.67]}, "next_atom_beyond_those_A": 3.14, "Voronoi_volume_A3": 12.2}, "nearest_atom_to_that_site_now_A": 1.83, "Sn_to_that_A": 2.05, "over_the_lowest_form_eV": {"r²SCAN": 0.08}}, {"form": "D", "Sn": {"height_A": -2.87, "neighbours_A": {"Cu": [2.54, 2.58, 2.59, 2.6, 2.63, 2.68, 2.72, 2.74, 2.76, 2.78, 2.79, 2.94, 3.05]}, "next_atom_beyond_those_A": 3.74, "Voronoi_volume_A3": 14.1, "from_the_nearest_Cu_site_A": 0.31, "Bader_charge_e": 0.36}, "emptiest_Cu_site_before_it_was_emptied": {"height_A": -1.05, "neighbours_A": {"Cu": [2.44, 2.51, 2.53, 2.54, 2.54, 2.54, 2.57, 2.63, 2.69], "W": [2.64, 2.73, 2.88]}, "next_atom_beyond_those_A": 3.42, "Voronoi_volume_A3": 12.4}, "nearest_atom_to_that_site_now_A": 1.68, "Sn_to_that_A": 2.31, "host_atoms_well_off_their_sites": 1, "over_the_lowest_form_eV": {"r²SCAN": 0.36}}, {"form": "E", "Sn": {"height_A": -1.25, "neighbours_A": {"Cu": [2.53, 2.56, 2.61, 2.63, 2.64, 2.64, 2.64, 2.69], "W": [2.8, 2.96, 3.01]}, "next_atom_beyond_those_A": 3.32, "Voronoi_volume_A3": 14.7, "from_the_nearest_Cu_site_A": 0.17, "Bader_charge_e": 0.22}, "emptiest_Cu_site_before_it_was_emptied": {"height_A": -3.25, "neighbours_A": {"Cu": [2.48, 2.49, 2.49, 2.5, 2.51, 2.52, 2.53, 2.53, 2.54, 2.55, 2.58, 2.62]}, "next_atom_beyond_those_A": 3.52, "Voronoi_volume_A3": 11.4}, "nearest_atom_to_that_site_now_A": 2.38, "Sn_to_that_A": 2.49, "over_the_lowest_form_eV": {"r²SCAN": 0.42}}, {"form": "F", "Sn": {"height_A": -3.13, "neighbours_A": {"Cu": [2.56, 2.57, 2.57, 2.58, 2.61, 2.65, 2.67, 2.71, 2.73, 2.75, 2.77]}, "next_atom_beyond_those_A": 3.34, "Voronoi_volume_A3": 14.3, "from_the_nearest_Cu_site_A": 0.19, "Bader_charge_e": 0.34}, "emptiest_Cu_site_before_it_was_emptied": {"height_A": -3.15, "neighbours_A": {"Cu": [2.49, 2.51, 2.51, 2.51, 2.52, 2.53, 2.53, 2.55, 2.56, 2.56, 2.56, 2.69]}, "next_atom_beyond_those_A": 3.42, "Voronoi_volume_A3": 11.6}, "nearest_atom_to_that_site_now_A": 2.34, "Sn_to_that_A": 2.36, "over_the_lowest_form_eV": {"r²SCAN": 0.44}}, {"form": "G", "Sn": {"height_A": -1.26, "neighbours_A": {"Cu": [2.52, 2.59, 2.6, 2.61, 2.63, 2.63, 2.67, 2.68], "W": [2.81, 2.91, 3.07]}, "next_atom_beyond_those_A": 3.36, "Voronoi_volume_A3": 14.7, "from_the_nearest_Cu_site_A": 0.15, "Bader_charge_e": 0.22}, "emptiest_Cu_site_before_it_was_emptied": {"height_A": -3.24, "neighbours_A": {"Cu": [2.49, 2.49, 2.49, 2.51, 2.52, 2.52, 2.52, 2.55, 2.55, 2.55, 2.56, 2.62]}, "next_atom_beyond_those_A": 3.53, "Voronoi_volume_A3": 11.4}, "nearest_atom_to_that_site_now_A": 2.44, "Sn_to_that_A": 2.5, "over_the_lowest_form_eV": {"r²SCAN": 0.44}}, {"form": "H", "Sn": {"height_A": -3.12, "neighbours_A": {"Cu": [2.55, 2.57, 2.59, 2.59, 2.59, 2.61, 2.68, 2.7, 2.7, 2.72, 2.84]}, "next_atom_beyond_those_A": 3.24, "Voronoi_volume_A3": 14.2, "from_the_nearest_Cu_site_A": 0.18, "Bader_charge_e": 0.34}, "emptiest_Cu_site_before_it_was_emptied": {"height_A": -3.15, "neighbours_A": {"Cu": [2.49, 2.51, 2.51, 2.51, 2.52, 2.53, 2.53, 2.55, 2.56, 2.56, 2.56, 2.69]}, "next_atom_beyond_those_A": 3.42, "Voronoi_volume_A3": 11.6}, "nearest_atom_to_that_site_now_A": 2.35, "Sn_to_that_A": 2.35, "over_the_lowest_form_eV": {"r²SCAN": 0.46}}, {"form": "I", "Sn": {"height_A": -3.1, "neighbours_A": {"Cu": [2.57, 2.6, 2.61, 2.62, 2.62, 2.63, 2.64, 2.65, 2.66, 2.66, 2.67, 2.78]}, "next_atom_beyond_those_A": 3.35, "Voronoi_volume_A3": 13.0, "from_the_nearest_Cu_site_A": 0.05, "Bader_charge_e": 0.33}, "emptiest_Cu_site_before_it_was_emptied": {"height_A": -1.17, "neighbours_A": {"Cu": [2.38, 2.38, 2.49, 2.52, 2.53, 2.53, 2.54, 2.67, 2.67], "W": [2.65, 2.65]}, "next_atom_beyond_those_A": 3.47, "Voronoi_volume_A3": 12.1}, "nearest_atom_to_that_site_now_A": 2.01, "Sn_to_that_A": 4.34, "over_the_lowest_form_eV": {"r²SCAN": 0.49}}, {"form": "J", "Sn": {"height_A": -1.18, "neighbours_A": {"Cu": [2.54, 2.56, 2.6, 2.65, 2.65, 2.65, 2.67, 2.68, 2.7], "W": [2.78, 2.88, 2.98]}, "next_atom_beyond_those_A": 3.45, "Voronoi_volume_A3": 13.8, "from_the_nearest_Cu_site_A": 0.12, "Bader_charge_e": 0.19}, "emptiest_Cu_site_before_it_was_emptied": {"height_A": -3.25, "neighbours_A": {"Cu": [2.48, 2.49, 2.49, 2.5, 2.51, 2.52, 2.53, 2.53, 2.54, 2.55, 2.58, 2.62]}, "next_atom_beyond_those_A": 3.52, "Voronoi_volume_A3": 11.4}, "nearest_atom_to_that_site_now_A": 2.42, "Sn_to_that_A": 3.47, "over_the_lowest_form_eV": {"r²SCAN": 0.65}}, {"form": "K", "Sn": {"height_A": -3.04, "neighbours_A": {"Cu": [2.52, 2.55, 2.56, 2.58, 2.61, 2.64, 2.66, 2.7, 2.7, 2.76, 2.77]}, "next_atom_beyond_those_A": 3.1, "Voronoi_volume_A3": 13.7, "from_the_nearest_Cu_site_A": 0.47, "Bader_charge_e": 0.35}, "emptiest_Cu_site_before_it_was_emptied": {"height_A": -1.12, "neighbours_A": {"Cu": [2.44, 2.49, 2.53, 2.53, 2.53, 2.54, 2.62, 2.62, 2.62], "W": [2.62, 2.77, 2.94]}, "next_atom_beyond_those_A": 3.48, "Voronoi_volume_A3": 12.4}, "nearest_atom_to_that_site_now_A": 1.64, "Sn_to_that_A": 2.27, "host_atoms_well_off_their_sites": 1, "over_the_lowest_form_eV": {"r²SCAN": 0.66}}], "lowest_form_over_the_lowest_state_of_Sn_here_eV": {"r²SCAN": 0.43, "PBEsol": 0.53, "RPBE": 0.49}, "main_hops": [{"hop": 1, "between_forms": ["F", "H"], "atoms_that_move_A": [["Sn", 2.18]], "Sn_at_the_top": {"height_A": -3.13, "neighbours_A": {"Cu": [2.45, 2.47, 2.47, 2.49, 2.71, 2.74, 2.75, 2.83]}, "next_atom_beyond_those_A": 3.24, "Voronoi_volume_A3": 15.6, "Bader_charge_e": 0.4}, "top_over_its_two_ends_eV": {"r²SCAN": [0.45, 0.43]}, "top_over_the_lowest_form_eV": {"r²SCAN": 0.89}}, {"hop": 2, "between_forms": ["I", "D"], "atoms_that_move_A": [["Cu", 2.26], ["Cu", 0.8]], "Cu_at_the_top": {"height_A": -1.07, "neighbours_A": {"Cu": [2.27, 2.33, 2.37, 2.73], "W": [2.59, 2.63]}, "next_atom_beyond_those_A": 2.89, "Voronoi_volume_A3": 14.6, "Bader_charge_e": -0.11}, "top_over_its_two_ends_eV": {"r²SCAN": [0.56, 0.69]}, "top_over_the_lowest_form_eV": {"r²SCAN": 1.05}}, {"hop": 3, "between_forms": ["one that isn't listed", "E"], "atoms_that_move_A": [["Cu", 2.35]], "Cu_at_the_top": {"height_A": -3.31, "neighbours_A": {"Cu": [2.33, 2.35, 2.39, 2.41, 2.63, 2.64], "Sn": [2.74]}, "next_atom_beyond_those_A": 3.06, "Voronoi_volume_A3": 14.7, "Bader_charge_e": 0.07}, "top_over_the_lowest_form_eV": {"r²SCAN": 1.2}}, {"hop": 4, "between_forms": ["one that isn't listed", "one that isn't listed"], "atoms_that_move_A": [["Cu", 2.48]], "Cu_at_the_top": {"height_A": -2.11, "neighbours_A": {"Cu": [2.34, 2.35, 2.38, 2.43, 2.56, 2.69, 2.84], "Sn": [2.54]}, "next_atom_beyond_those_A": 3.29, "Voronoi_volume_A3": 14.5, "Bader_charge_e": 0.02}, "top_over_the_lowest_form_eV": {"r²SCAN": 1.25}}, {"hop": 5, "between_forms": ["J", "G"], "atoms_that_move_A": [["Cu", 2.4]], "Cu_at_the_top": {"height_A": -3.31, "neighbours_A": {"Cu": [2.33, 2.33, 2.4, 2.4, 2.64, 2.67], "Sn": [2.76]}, "next_atom_beyond_those_A": 3.13, "Voronoi_volume_A3": 14.8, "Bader_charge_e": 0.07}, "top_over_its_two_ends_eV": {"r²SCAN": [0.6, 0.82]}, "top_over_the_lowest_form_eV": {"r²SCAN": 1.26}}, {"hop": 6, "between_forms": ["K", "E"], "atoms_that_move_A": [["Sn", 2.15], ["Cu", 1.03]], "Sn_at_the_top": {"height_A": -2.14, "neighbours_A": {"Cu": [2.43, 2.43, 2.47, 2.51, 2.6, 2.61, 2.76, 2.76]}, "next_atom_beyond_those_A": 3.29, "Voronoi_volume_A3": 15.3, "Bader_charge_e": 0.39}, "top_over_its_two_ends_eV": {"r²SCAN": [0.6, 0.84]}, "top_over_the_lowest_form_eV": {"r²SCAN": 1.26}}], "lowest_route_along_[-101]": {"hops_in_a_repeat": 35, "repeat_A": {"[-101]": 12.64, "[1-21]": 8.76}, "highest_hop": 6, "migration_barrier_eV": {"r²SCAN": 1.26, "PBEsol": 1.29, "RPBE": 1.06}}, "lowest_route_along_[1-21]": {"hops_in_a_repeat": 8, "repeat_A": {"[-101]": 0.0, "[1-21]": 4.38}, "highest_hop": 2, "migration_barrier_eV": {"r²SCAN": 1.05, "PBEsol": 1.01, "RPBE": 0.91}}}, {"defect": "Sn as an interstitial, or on a site beside an interstitial Cu atom", "not_calculated": "The learned potential put this defect's forms, and any routes that it found, over 1 eV above another's."}], "result": {"in the perfect crystal": {"carried_in_r²SCAN_by": "Sn in place of Cu, with one Cu vacancy", "activation_energy_eV": {"r²SCAN": 1.68, "PBEsol": 1.77, "RPBE": 1.45}}, "along [-101]": {"carried_in_r²SCAN_by": "Sn in place of Cu, with one Cu vacancy", "activation_energy_eV": {"r²SCAN": 1.69, "PBEsol": 1.81, "RPBE": 1.54}}, "along [1-21]": {"carried_in_r²SCAN_by": "Sn in place of Cu, with one Cu vacancy", "activation_energy_eV": {"r²SCAN": 1.47, "PBEsol": 1.54, "RPBE": 1.4}}, "segregation_energy_eV_negative_if_bound": {"r²SCAN": -0.24, "PBEsol": -0.2, "RPBE": -0.34}, "easiest_top_over_the_lowest_state_in_the_perfect_crystal_eV": {"r²SCAN": 1.23, "PBEsol": 1.34, "RPBE": 1.06}, "easiest_direction_less_the_perfect_crystal_eV": {"r²SCAN": -0.2, "PBEsol": -0.24, "RPBE": -0.05}, "agreement": "In r²SCAN and PBEsol the activation energy is lower along the interface. In RPBE the difference is within 0.05 eV of zero. They span 0.19 eV, or 79% of the largest.", "with_the_segregation_energy_counted": {"about": "That difference plus the segregation energy is the change in the activation energy of the flux of Sn, while it's dilute and in equilibrium with the perfect crystal. A strongly bound one soon fills its sites, and then gains less.", "easiest_direction_less_the_perfect_crystal_eV": {"r²SCAN": -0.44, "PBEsol": -0.44, "RPBE": -0.4}, "agreement": "The methods agree on the sign. In r²SCAN, PBEsol and RPBE that flux has a lower activation energy along the interface. They span 0.04 eV, or 9% of the largest."}, "log10_rates": {"about": "The common logarithm of (kT/h) exp(−E/kT), per second, with that activation energy as E. The prefactor is assumed, and entropies and correlation are left out, so it may be off by a few powers of ten.", "at_100_C": {"easiest direction": {"r²SCAN": -7.0, "PBEsol": -7.9, "RPBE": -6.0, "spread": 1.9}, "perfect crystal": {"r²SCAN": -9.8, "PBEsol": -11.0, "RPBE": -6.7, "spread": 4.3}}, "at_400_C": {"easiest direction": {"r²SCAN": 2.1, "PBEsol": 1.6, "RPBE": 2.7, "spread": 1.1}, "perfect crystal": {"r²SCAN": 0.6, "PBEsol": -0.1, "RPBE": 2.3, "spread": 2.4}}}}, "structures": {"of": "Sn in place of Cu, with one Cu vacancy, at the interface, relaxed in r²SCAN", "cell_A": [[0.0, 8.7579, 0.0], [-12.641, 0.0, 0.0], [0.0, 0.7303, 21.6054]], "interface_at_z_A": 10.8, "symbols": "W W W W W W W W W W W W W W W W Cu Cu Cu Cu Cu Cu Cu Cu Cu Cu Cu Cu Cu Cu Cu Cu Cu Cu Cu Cu W W W W W W W W W W W W W W W W W W W W W W W W W W W W W W W W W W W W W W W W W W W W W W W W Cu Cu Cu Cu Cu Cu Cu Cu Cu Cu Cu Cu Cu Cu Cu Cu Cu Cu Cu Cu Cu Cu Cu Cu Cu Cu Cu Cu Cu Cu Cu Cu Cu Cu Cu Cu Cu Cu Cu Cu Cu Cu Cu Cu Cu Cu Cu Cu Cu Cu Cu Cu Cu Cu Cu Cu Cu Cu Cu Cu Cu Cu Cu Cu Cu Cu Cu Cu Cu Cu Cu Cu Cu Cu Cu Cu Cu Cu Cu Cu Cu Cu Cu Cu Cu Cu Cu Cu Cu Cu Cu Cu Cu Cu Cu Cu Cu Cu Sn", "lowest_form_A": [[-3.16, 2.19, 18.68], [-1.58, 4.4, 18.65], [-0.01, 2.21, 18.65], [-11.07, 4.38, 18.68], [-9.49, 2.15, 18.69], [-7.91, 4.32, 18.69], [-6.33, 2.13, 18.69], [-4.74, 4.34, 18.69], [-3.16, 6.56, 18.68], [-1.58, 8.78, 18.65], [-0.01, 6.59, 18.65], [-11.07, 8.76, 18.68], [-9.49, 6.53, 18.69], [-7.91, 8.7, 18.69], [-6.33, 6.51, 18.69], [-4.74, 8.72, 18.69], [-3.97, 3.23, 20.98], [-5.22, 1.21, 20.97], [-1.44, 2.96, 20.85], [-2.72, 0.88, 20.92], [-11.51, 3.06, 20.92], [-0.15, 0.77, 20.85], [-9.02, 3.4, 20.97], [-10.26, 1.04, 20.98], [-6.48, 3.5, 20.92], [-7.76, 1.31, 20.92], [-3.97, 7.61, 20.98], [-5.22, 5.59, 20.97], [-1.44, 7.33, 20.85], [-2.72, 5.25, 20.92], [-11.51, 7.44, 20.92], [-0.15, 5.14, 20.85], [-9.02, 7.78, 20.97], [-10.26, 5.42, 20.98], [-6.48, 7.88, 20.92], [-7.76, 5.69, 20.92], [-11.05, 2.18, 11.91], [-9.48, 4.35, 11.93], [-7.92, 2.15, 11.97], [-6.32, 4.34, 11.94], [-4.72, 2.15, 11.88], [-3.15, 4.37, 11.9], [-1.56, 2.21, 11.92], [0.02, 4.39, 11.92], [0.0, 2.19, 14.16], [-11.06, 4.37, 14.17], [-9.48, 2.17, 14.18], [-7.9, 4.34, 14.19], [-6.31, 2.16, 14.18], [-4.74, 4.35, 14.16], [-3.16, 2.18, 14.16], [-1.58, 4.38, 14.16], [-1.58, 2.19, 16.42], [-0.0, 4.38, 16.42], [-11.06, 2.18, 16.43], [-9.48, 4.35, 16.44], [-7.9, 2.15, 16.45], [-6.32, 4.34, 16.45], [-4.74, 2.17, 16.44], [-3.16, 4.37, 16.43], [-11.05, 6.56, 11.91], [-9.47, 8.73, 11.94], [-7.9, 6.51, 11.96], [-6.35, 8.72, 12.0], [-4.73, 6.54, 11.92], [-3.11, 8.77, 11.92], [-1.56, 6.57, 11.92], [0.01, 8.77, 11.91], [0.0, 6.57, 14.16], [-11.06, 8.75, 14.17], [-9.48, 6.54, 14.18], [-7.9, 8.72, 14.2], [-6.32, 6.53, 14.19], [-4.74, 8.74, 14.17], [-3.16, 6.56, 14.16], [-1.58, 8.76, 14.16], [-1.58, 6.57, 16.42], [0.0, 8.76, 16.42], [-11.06, 6.56, 16.43], [-9.48, 8.73, 16.45], [-7.9, 6.53, 16.45], [-6.32, 8.72, 16.45], [-4.74, 6.54, 16.44], [-3.16, 8.75, 16.43], [-2.7, 1.73, 1.37], [-3.98, 3.98, 1.42], [-0.16, 1.7, 1.34], [-1.43, 3.88, 1.34], [-10.24, 1.8, 1.42], [-11.52, 3.92, 1.38], [-7.74, 1.88, 1.44], [-8.98, 4.04, 1.44], [-5.25, 1.85, 1.44], [-6.49, 4.07, 1.44], [-7.73, 3.28, 3.52], [-9.0, 1.08, 3.5], [-5.22, 3.26, 3.52], [-6.49, 1.1, 3.52], [-2.69, 3.21, 3.44], [-3.96, 1.06, 3.46], [-0.16, 3.21, 3.41], [-1.41, 1.02, 3.4], [-10.26, 3.25, 3.47], [-11.53, 1.04, 3.42], [-6.46, 2.53, 5.61], [-7.74, 0.36, 5.58], [-3.94, 2.48, 5.55], [-5.2, 0.34, 5.54], [-1.4, 2.47, 5.47], [-2.65, 0.29, 5.45], [-11.54, 2.49, 5.5], [-0.14, 0.28, 5.47], [-9.0, 2.53, 5.57], [-10.27, 0.32, 5.53], [-5.15, 1.8, 7.71], [-6.48, 4.05, 7.65], [-2.64, 1.69, 7.56], [-3.92, 3.94, 7.6], [-0.16, 1.68, 7.56], [-1.43, 3.84, 7.59], [-10.3, 1.78, 7.58], [-11.58, 3.91, 7.56], [-7.75, 1.88, 7.65], [-9.03, 4.03, 7.62], [-5.24, 3.53, 9.69], [-1.44, 0.79, 9.69], [-2.86, 2.88, 9.69], [-11.54, 0.94, 9.64], [-0.2, 2.99, 9.69], [-9.07, 1.29, 9.7], [-10.3, 3.3, 9.63], [-6.58, 1.54, 9.81], [-7.79, 3.65, 9.77], [-2.7, 6.1, 1.37], [-3.98, 8.36, 1.41], [-0.16, 6.08, 1.34], [-1.43, 8.26, 1.34], [-10.25, 6.17, 1.42], [-11.52, 8.3, 1.38], [-7.74, 6.26, 1.44], [-8.98, 8.42, 1.44], [-5.25, 6.23, 1.44], [-6.5, 8.45, 1.43], [-7.74, 7.66, 3.51], [-9.0, 5.46, 3.51], [-5.23, 7.65, 3.48], [-6.48, 5.47, 3.52], [-2.69, 7.6, 3.41], [-3.96, 5.42, 3.45], [-0.16, 7.58, 3.41], [-1.42, 5.39, 3.41], [-10.27, 7.63, 3.47], [-11.54, 5.41, 3.44], [-6.48, 6.92, 5.57], [-7.74, 4.73, 5.59], [-3.94, 6.86, 5.47], [-5.2, 4.7, 5.56], [-1.41, 6.84, 5.47], [-2.68, 4.65, 5.49], [-11.55, 6.86, 5.5], [-0.17, 4.66, 5.49], [-9.01, 6.91, 5.57], [-10.28, 4.7, 5.54], [-5.18, 6.2, 7.59], [-6.48, 8.43, 7.6], [-2.64, 6.06, 7.53], [-3.82, 8.31, 7.43], [-0.17, 6.05, 7.58], [-1.36, 8.25, 7.54], [-10.3, 6.16, 7.59], [-11.54, 8.29, 7.55], [-7.74, 6.24, 7.66], [-9.01, 8.41, 7.62], [-3.92, 5.45, 9.61], [-1.46, 5.1, 9.72], [-2.55, 7.4, 9.62], [-11.54, 5.3, 9.64], [-0.11, 7.38, 9.69], [-9.04, 5.7, 9.7], [-10.28, 7.69, 9.63], [-6.42, 5.88, 9.76], [-7.77, 8.0, 9.76], [-4.89, -0.35, 9.69]], "top_of_the_easiest_route_A": [[-3.16, 2.19, 18.68], [-1.58, 4.4, 18.65], [-0.01, 2.21, 18.65], [-11.07, 4.38, 18.68], [-9.49, 2.15, 18.69], [-7.91, 4.32, 18.69], [-6.33, 2.13, 18.69], [-4.74, 4.34, 18.69], [-3.16, 6.56, 18.68], [-1.58, 8.78, 18.65], [-0.01, 6.59, 18.65], [-11.07, 8.76, 18.68], [-9.49, 6.53, 18.69], [-7.91, 8.7, 18.69], [-6.33, 6.51, 18.69], [-4.74, 8.72, 18.69], [-3.97, 3.23, 20.98], [-5.22, 1.21, 20.97], [-1.44, 2.96, 20.85], [-2.72, 0.88, 20.92], [-11.51, 3.06, 20.92], [-0.15, 0.77, 20.85], [-9.02, 3.4, 20.97], [-10.26, 1.04, 20.98], [-6.48, 3.5, 20.92], [-7.76, 1.31, 20.92], [-3.97, 7.61, 20.98], [-5.22, 5.59, 20.97], [-1.44, 7.33, 20.85], [-2.72, 5.25, 20.92], [-11.51, 7.44, 20.92], [-0.15, 5.14, 20.85], [-9.02, 7.78, 20.97], [-10.26, 5.42, 20.98], [-6.48, 7.88, 20.92], [-7.76, 5.69, 20.92], [-11.04, 2.21, 11.86], [-9.5, 4.38, 11.94], [-7.93, 2.14, 11.96], [-6.38, 4.31, 11.93], [-4.78, 2.13, 11.96], [-3.17, 4.35, 11.93], [-1.59, 2.19, 11.92], [-0.01, 4.38, 11.91], [-0.01, 2.19, 14.14], [-11.08, 4.37, 14.17], [-9.5, 2.17, 14.17], [-7.92, 4.34, 14.18], [-6.34, 2.15, 14.19], [-4.76, 4.34, 14.17], [-3.17, 2.16, 14.17], [-1.6, 4.37, 14.16], [-1.59, 2.19, 16.42], [-0.01, 4.38, 16.42], [-11.07, 2.18, 16.43], [-9.49, 4.35, 16.44], [-7.91, 2.15, 16.45], [-6.33, 4.34, 16.44], [-4.75, 2.16, 16.44], [-3.17, 4.36, 16.43], [-11.09, 6.57, 11.93], [-9.51, 8.72, 11.95], [-7.92, 6.53, 11.95], [-6.34, 8.71, 11.95], [-4.75, 6.52, 11.95], [-3.18, 8.73, 11.92], [-1.6, 6.56, 11.9], [-0.02, 8.77, 11.92], [-0.02, 6.56, 14.16], [-11.08, 8.76, 14.16], [-9.5, 6.55, 14.19], [-7.92, 8.72, 14.19], [-6.34, 6.52, 14.18], [-4.75, 8.72, 14.18], [-3.18, 6.55, 14.17], [-1.59, 8.75, 14.16], [-1.59, 6.57, 16.42], [-0.01, 8.76, 16.42], [-11.07, 6.56, 16.43], [-9.49, 8.73, 16.44], [-7.91, 6.53, 16.45], [-6.33, 8.72, 16.45], [-4.75, 6.54, 16.44], [-3.17, 8.74, 16.43], [-2.68, 1.75, 1.38], [-3.96, 4.0, 1.42], [-0.13, 1.71, 1.35], [-1.41, 3.9, 1.35], [-10.22, 1.8, 1.42], [-11.5, 3.93, 1.38], [-7.7, 1.89, 1.43], [-8.95, 4.05, 1.43], [-5.22, 1.86, 1.45], [-6.46, 4.08, 1.44], [-7.69, 3.29, 3.51], [-8.95, 1.09, 3.5], [-5.18, 3.29, 3.52], [-6.43, 1.1, 3.52], [-2.64, 3.24, 3.44], [-3.91, 1.08, 3.48], [-0.11, 3.23, 3.41], [-1.37, 1.04, 3.41], [-10.22, 3.27, 3.46], [-11.48, 1.06, 3.44], [-6.41, 2.53, 5.59], [-7.67, 0.35, 5.58], [-3.86, 2.54, 5.54], [-5.12, 0.36, 5.57], [-1.33, 2.5, 5.47], [-2.59, 0.33, 5.5], [-11.46, 2.52, 5.51], [-0.08, 0.32, 5.48], [-8.96, 2.53, 5.55], [-10.21, 0.35, 5.54], [-5.06, 1.83, 7.66], [-2.53, 1.78, 7.56], [-3.77, 4.02, 7.61], [-0.05, 1.71, 7.56], [-1.28, 3.92, 7.53], [-10.23, 1.82, 7.68], [-11.49, 3.93, 7.57], [-7.75, 1.79, 7.65], [-9.06, 4.06, 7.52], [-3.74, 1.27, 9.68], [-4.88, 3.59, 9.85], [-1.25, 0.89, 9.66], [-2.43, 3.24, 9.62], [-11.41, 0.78, 9.69], [0.08, 2.97, 9.69], [-8.99, 1.0, 9.68], [-6.41, 1.56, 9.8], [-8.76, 3.26, 9.73], [-2.68, 6.13, 1.38], [-3.96, 8.38, 1.42], [-0.14, 6.09, 1.34], [-1.41, 8.28, 1.34], [-10.22, 6.19, 1.41], [-11.5, 8.32, 1.38], [-7.7, 6.27, 1.43], [-8.95, 8.43, 1.43], [-5.22, 6.24, 1.44], [-6.46, 8.46, 1.44], [-7.69, 7.67, 3.5], [-8.95, 5.48, 3.48], [-5.17, 7.67, 3.5], [-6.43, 5.49, 3.51], [-2.64, 7.63, 3.44], [-3.91, 5.46, 3.48], [-0.11, 7.61, 3.4], [-1.38, 5.42, 3.41], [-10.22, 7.65, 3.46], [-11.49, 5.44, 3.41], [-6.38, 6.95, 5.56], [-7.68, 4.76, 5.54], [-3.86, 6.92, 5.54], [-5.13, 4.74, 5.58], [-1.33, 6.88, 5.47], [-2.6, 4.71, 5.5], [-11.47, 6.9, 5.49], [-0.09, 4.7, 5.46], [-8.95, 6.93, 5.54], [-10.24, 4.74, 5.48], [-5.05, 6.31, 7.65], [-6.35, 8.48, 7.65], [-2.51, 6.16, 7.55], [-3.78, 8.41, 7.6], [-0.03, 6.1, 7.56], [-1.26, 8.3, 7.54], [-10.21, 6.16, 7.59], [-11.44, 8.3, 7.58], [-7.65, 6.35, 7.6], [-8.96, 8.39, 7.6], [-3.67, 5.64, 9.67], [-4.99, 8.01, 9.74], [-1.16, 5.24, 9.64], [-2.47, 7.63, 9.61], [-11.1, 5.0, 9.75], [0.06, 7.3, 9.72], [-8.68, 5.58, 9.65], [-10.09, 7.48, 9.66], [-6.22, 5.89, 9.83], [-7.56, 7.91, 9.71], [-6.5, 4.04, 7.92]]}, "run_times": ["search for forms and paths on the learned potential PET-MAD, 17 runs (107 to 184 atoms): 3 to 6,841 s each on 8 vCPUs (AMD EPYC, Intel Xeon).", "search for forms and paths on the learned potential PET-MAD, 2 runs (183 to 185 atoms): 5,479 to 9,985 s each on 16 vCPUs (Intel Xeon).", "force constants on the learned potential PET-MAD, from which DFT's optimiser starts, 19 runs (183 to 184 atoms): 56 to 790 s each on 8 vCPUs (AMD EPYC, Intel Xeon).", "r²SCAN relaxations of forms, paths and saddles in the DFT code, 20 runs (183 to 184 atoms): 19 to 326 s each on one H100.", "r²SCAN single point, with a search for lower electronic states, in the DFT code, 20 runs (183 to 184 atoms): 52 to 63 s each on one H100.", "PBEsol stresses of the perfect crystal, for its lattice, in the DFT code (1 atoms): 4 s on 16 vCPUs (AMD EPYC).", "PBEsol single point, with a search for lower electronic states, in the DFT code, 7 runs (183 to 184 atoms): 28 to 34 s each on one H100.", "RPBE stresses of the perfect crystal, for its lattice, in the DFT code (1 atoms): 5 s on 16 vCPUs (AMD EPYC).", "RPBE single point, with a search for lower electronic states, in the DFT code, 7 runs (183 to 184 atoms): 26 to 30 s each on one H100.", "r²SCAN single point, with a search for lower electronic states, in the DFT code, 2 runs (108 to 184 atoms): 31 to 59 s each on one H200.", "PBEsol single point, with a search for lower electronic states, in the DFT code (184 atoms): 24 s on one H200.", "RPBE single point, with a search for lower electronic states, in the DFT code (184 atoms): 25 s on one H200.", "r²SCAN relaxations of forms, paths and saddles in the DFT code, 5 runs (107 to 108 atoms): 99 to 197 s each on 8 vCPUs (AMD EPYC).", "PBEsol single point, with a search for lower electronic states, in the DFT code, 4 runs (107 to 108 atoms): 311 to 409 s each on 8 vCPUs (AMD EPYC).", "RPBE single point, with a search for lower electronic states, in the DFT code, 4 runs (107 to 108 atoms): 330 to 417 s each on 8 vCPUs (AMD EPYC).", "r²SCAN single point, with a search for lower electronic states, in the DFT code, 5 runs (107 to 108 atoms): 323 to 605 s each on 16 vCPUs (AMD EPYC)."]}